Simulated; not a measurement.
{"formula": "NpB12H12", "space_group": "P1", "property": "Bader charges", "method": {"name": "r²SCAN, with Bader's analysis of the density", "program": "our DFT code", "known_error": "In our tests on over 100 crystals, our DFT code's and VASP's mean charges of an element differed by 0.01 e in the median, and by about 0.3 e at most, in perchlorates, where our DFT code's match a calculation with all the electrons."}, "notes": ["Sites are numbered by element in the order of the structure's list, and are given only where an element's atoms differ by 0.05 e or more.", "A Bader charge is not an oxidation state: in a salt it's usually smaller, and in an alloy it also counts how the atoms share the space.", "Our own script averages the atoms' charges, and gives any maximum of the density on a bond between two like atoms of a non-metal or metalloid to those atoms.", "The values leave out spin–orbit coupling.", "The remaining notes are on the crystal's structure and ground state.", "A partly filled 5f shell has several states in r²SCAN, and a calculation can end in one that is up to 0.1 eV per atom above the lowest, with another gap and another ranking of the magnetic orders. An order of the 5f electrons can distort a crystal far more here than it really does: in our tests it strained a cubic one by 3.5%.", "The ground state's moments on neptunium are the spins alone, without the orbital moments that spin–orbit coupling brings. The real moments on neptunium, and their order, may be quite different, or they may vanish.", "r²SCAN puts the filled 5f levels of neptunium too high and the empty ones too low, so the real gap may be much wider than r²SCAN's.", "r²SCAN can choose the wrong magnetic order, or give one to a crystal that really has none."], "caution": "The crystal's structure or ground state is in some doubt; see the notes after the results.", "structure": {"cell": {"a": 6.836, "b": 12.146, "c": 13.164, "alpha": 62.69, "beta": 75.09, "gamma": 88.75}, "sites": [["Np", "1a", 0, 0, 0], ["Np", "1a", 0.2445, 0.5657, 0.5], ["Np", "1a", 0.4994, 0.5003, 0.9993], ["Np", "1a", 0.7457, 0.0843, 0.5007], ["B", "1a", 0.0062, 0.1718, 0.2546], ["B", "1a", 0.014, 0.1796, 0.7499], ["B", "1a", 0.0182, 0.293, 0.6032], ["B", "1a", 0.0323, 0.2291, 0.0163], ["B", "1a", 0.0762, 0.0375, 0.7485], ["B", "1a", 0.0798, 0.2193, 0.5123], ["B", "1a", 0.0827, 0.3344, 0.163], ["B", "1a", 0.097, 0.3696, 0.0161], ["B", "1a", 0.1145, 0.0622, 0.6003], ["B", "1a", 0.1764, 0.2269, 0.1104], ["B", "1a", 0.1795, 0.7795, 0.1558], ["B", "1a", 0.2288, 0.293, 0.6583], ["B", "1a", 0.2594, 0.6386, 0.2485], ["B", "1a", 0.2644, 0.1367, 0.7476], ["B", "1a", 0.2705, 0.3164, 0.5116], ["B", "1a", 0.2733, 0.6737, 0.1], ["B", "1a", 0.3257, 0.7786, 0.2498], ["B", "1a", 0.3267, 0.0631, 0.6556], ["B", "1a", 0.3285, 0.1741, 0.5097], ["B", "1a", 0.3445, 0.8361, 0.0106], ["B", "1a", 0.3758, 0.9015, 0.1016], ["B", "1a", 0.4182, 0.6234, 0.6617], ["B", "1a", 0.4225, 0.2202, 0.5993], ["B", "1a", 0.4751, 0.6083, 0.1609], ["B", "1a", 0.4902, 0.785, 0.6081], ["B", "1a", 0.4923, 0.6741, 0.7538], ["B", "1a", 0.5087, 0.6721, 0.2523], ["B", "1a", 0.5297, 0.731, 0.0141], ["B", "1a", 0.5739, 0.7146, 0.5154], ["B", "1a", 0.5763, 0.5354, 0.7508], ["B", "1a", 0.5816, 0.8349, 0.162], ["B", "1a", 0.593, 0.8715, 0.0148], ["B", "1a", 0.6247, 0.5607, 0.602], ["B", "1a", 0.6765, 0.7293, 0.107], ["B", "1a", 0.6816, 0.281, 0.1541], ["B", "1a", 0.6952, 0.7955, 0.6641], ["B", "1a", 0.7469, 0.82, 0.5174], ["B", "1a", 0.748, 0.6425, 0.7517], ["B", "1a", 0.7572, 0.1395, 0.2492], ["B", "1a", 0.7747, 0.1739, 0.1], ["B", "1a", 0.8258, 0.2802, 0.2487], ["B", "1a", 0.8292, 0.6814, 0.5133], ["B", "1a", 0.8297, 0.572, 0.6586], ["B", "1a", 0.8492, 0.3361, 0.0097], ["B", "1a", 0.8794, 0.4021, 0.1004], ["B", "1a", 0.9065, 0.7324, 0.6052], ["B", "1a", 0.9237, 0.1337, 0.6596], ["B", "1a", 0.9731, 0.1071, 0.1636], ["H", "1a", 0.0027, 0.0004, 0.1892], ["H", "1a", 0.0029, 0.7959, 0.1759], ["H", "1a", 0.0091, 0.9373, 0.833], ["H", "1a", 0.0163, 0.2515, 0.4269], ["H", "1a", 0.0622, 0.1117, 0.3423], ["H", "1a", 0.072, 0.9822, 0.5774], ["H", "1a", 0.0766, 0.7725, 0.5849], ["H", "1a", 0.1117, 0.2145, 0.9311], ["H", "1a", 0.1391, 0.5563, 0.3325], ["H", "1a", 0.1691, 0.6169, 0.0751], ["H", "1a", 0.1901, 0.3899, 0.1881], ["H", "1a", 0.2125, 0.4535, 0.9318], ["H", "1a", 0.2443, 0.5842, 0.6836], ["H", "1a", 0.2537, 0.7953, 0.3345], ["H", "1a", 0.2648, 0.3731, 0.6829], ["H", "1a", 0.2851, 0.8925, 0.9241], ["H", "1a", 0.33, 0.1084, 0.8321], ["H", "1a", 0.339, 0.0063, 0.0774], ["H", "1a", 0.3445, 0.4142, 0.4258], ["H", "1a", 0.3477, 0.2045, 0.094], ["H", "1a", 0.3692, 0.8579, 0.589], ["H", "1a", 0.3716, 0.67, 0.8407], ["H", "1a", 0.4341, 0.9806, 0.6759], ["H", "1a", 0.4382, 0.1713, 0.4238], ["H", "1a", 0.5053, 0.2982, 0.1731], ["H", "1a", 0.506, 0.5019, 0.1859], ["H", "1a", 0.5121, 0.7426, 0.4301], ["H", "1a", 0.5178, 0.4336, 0.835], ["H", "1a", 0.568, 0.6116, 0.3389], ["H", "1a", 0.5974, 0.4802, 0.5766], ["H", "1a", 0.6008, 0.253, 0.5728], ["H", "1a", 0.6049, 0.7174, 0.9281], ["H", "1a", 0.6344, 0.0589, 0.333], ["H", "1a", 0.6706, 0.1173, 0.0748], ["H", "1a", 0.6891, 0.8906, 0.1868], ["H", "1a", 0.7067, 0.957, 0.9308], ["H", "1a", 0.7209, 0.877, 0.6893], ["H", "1a", 0.7464, 0.0975, 0.6853], ["H", "1a", 0.7517, 0.2991, 0.3323], ["H", "1a", 0.7928, 0.3936, 0.9223], ["H", "1a", 0.8119, 0.6168, 0.8366], ["H", "1a", 0.8135, 0.9199, 0.4331], ["H", "1a", 0.8442, 0.5074, 0.0751], ["H", "1a", 0.8486, 0.7085, 0.0889], ["H", "1a", 0.8994, 0.1813, 0.8355], ["H", "1a", 0.912, 0.3759, 0.582], ["H", "1a", 0.9454, 0.6823, 0.4271], ["H", "1a", 0.9467, 0.4941, 0.6818]], "relaxed_in": "r²SCAN", "starting_structure": "a guess, made by putting other elements into another crystal's structure, and relaxing or resizing it with learned potentials"}, "values": {"mean_charges_e": {"Np": 1.64, "B": 0.49, "H": -0.63}, "charges_of_unlike_sites_e": {"B1": 0.46, "B2": 0.48, "B3": 0.55, "B4": 0.42, "B5": 0.5, "B6": 0.46, "B7": 0.48, "B8": 0.49, "B9": 0.53, "B10": 0.64, "B11": 0.48, "B12": 0.47, "B13": 0.47, "B14": 0.47, "B15": 0.47, "B16": 0.54, "B17": 0.48, "B18": 0.49, "B19": 0.48, "B20": 0.47, "B21": 0.52, "B22": 0.46, "B23": 0.52, "B24": 0.44, "B25": 0.64, "B26": 0.46, "B27": 0.45, "B28": 0.44, "B29": 0.45, "B30": 0.48, "B31": 0.48, "B32": 0.49, "B33": 0.53, "B34": 0.63, "B35": 0.47, "B36": 0.46, "B37": 0.47, "B38": 0.43, "B39": 0.5, "B40": 0.54, "B41": 0.44, "B42": 0.48, "B43": 0.45, "B44": 0.48, "B45": 0.53, "B46": 0.62, "B47": 0.46, "B48": 0.44}, "mean_basin_volumes_Å3": {"Np": 22.5, "B": 6.5, "H": 9.9}}, "ground_state": {"method": "r²SCAN", "program": "our DFT code", "energy_above_hull_meV_per_atom": 0, "magnetic_order": "ferromagnetic", "kind_of_order_is_decided_in_this_method": false}, "notes_on_the_results": {"notes": ["The basins leave out 6% of the cell, where the density is under 0.001 electrons per bohr³.", "The remaining notes are on the crystal's structure and ground state.", "The crystal's relaxation began in space group P31c with 50 atoms in the primitive cell, and didn't keep that symmetry.", "The magnetic order is undecided, since the lowest states are too close to rank with confidence."]}, "run_times": {"this_property": ["Our DFT code, r²SCAN single point with Bader charges (100 atoms, 72 k-points, spin-polarised): 18 min on 16 vCPUs (AMD EPYC)."]}}